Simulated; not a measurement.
{"material": "Hf2Au", "space_group": "I4/mmm (139)", "method": "Plane-wave PAW DFT in our DFT code, on a perfect, fully ordered crystal, which may really be disordered, or stable only at another pressure or temperature. The main method, r²SCAN, relaxed it at 0 K within its space group, and searched its primitive cell for a lower electronic or magnetic state. Its Fermi surface is in r²SCAN, PBEsol, LAK (the meta-GGA of Lebeda, Aschebrock and Kümmel), HSE06 and r²SCAN with spin–orbit coupling, all from that structure and any moments, with no further search. Spin–orbit coupling is left out unless it's named. The interpolated bands were cut into sheets at a row of energies, for a thermal mean at 295 K, and Chambers's formula was summed over the electrons' semiclassical orbits on them, without magnetic breakdown. Except in any section on phonons, the scattering isn't calculated. Every state is assumed to have either the same mean free path λ or the same relaxation time, whose size then cancels from the weak-field Hall coefficient.", "definitions": "The Hall tensor R is that of E = (R B) × J, and is negative for electrons. Its mean is a third of its trace. The Hall density is 1/|eR|, from that mean, and counts the carriers only for a single round pocket. ρλ is the resistivity times an equal path, and its mean is that of the mean conductivity. The Hall mobility is the size of the mean R over the mean resistivity, so in an anisotropic metal it mixes directions. It's left out where the anisotropy is extreme, or puts it above the mobility for every choice of axes. The ballistic conductance is per area of the named plane. x lies along a, y in the plane of a and b, and z at right angles to both.", "tests": "Our tests, as shares of a Hall tensor's largest component (or of 0.5e-10 m³/C, if that is more), for assumed scattering: in the main method, finer meshes and sheets moved about 4,000 metals' tensors at 0 K by a median 0.3%, about one in 100 by over 10%, and the worst by 56%. Our own sum over the triangles stands in for the orbits where the usual sheets failed, where ρλ differs over tenfold between directions, or where the tensors at 0 and 295 K lie very far apart. In PBEsol, VASP with BoltzTraP2 repeated 131 cells of up to 8 atoms within a median 2.5% for equal paths and 5% for equal times, though a tenth were over about 20% off, and the worst 73%. The finer settings moved the mean transverse magnetoresistance at 100 T nm by a median 0.3% of itself and up to 20%, where it's over 0.001%. HSE06's k-mesh is twice as coarse as the others', and neither it nor the phonons' meshes were tested.", "lab_check": "Our Hall coefficients missed their lab check, which was fixed beforehand for equal paths. In 15 nonmagnetic compounds at room temperature, two of them silicides and none an aluminide, the main method's differed from the measured ones by a median 59%, with one sign wrong, and 5 of 14 elements' signs were wrong too. For equal times the compounds' differed by 57%, with no sign wrong. With the phonons' own scattering they differed by 39%, with no sign wrong, in the 14 that gave a value. Most of the measurements are of films or were read off figures, and three doubtful ones were left out. Other studies of three of our worst misses, which we looked for only afterwards, differ from those used by up to tenfold and lie nearer to ours, so these figures may overstate our errors up to twofold.", "series": ["The Au–Hf system: Hall coefficients", "Crystals in I4/mmm with 2 Hf and 1 X in the primitive cell: Hall coefficients"], "with_the_phonons'_scattering": {"method": "The linearised Boltzmann equation was solved at 295 K, at each functional's own 0 K lattice and without spin–orbit coupling, with harmonic phonons and their couplings from density-functional perturbation theory. It leaves out thermal expansion, anharmonicity, defects and all other scattering. The mean free path is ρλ over the resistivity, averaged over three axes.", "by_method": {"r²SCAN": {"Hall_coefficient_1e-10_m3_C": {"field along a": 15.9, "field along c": 2.4, "mean": 11.4}, "resistivity_uohm_cm": {"along a": 19.8, "along c": 24.3, "mean": 21.1}, "mean_free_path_nm": 10.8, "Hall_mobility_cm2_V_s": 54.0, "cell_lengths_A": [3.229, 3.229, 11.678]}, "PBEsol": {"Hall_coefficient_1e-10_m3_C": {"field along a": 13.0, "field along c": 2.81, "mean": 9.58}, "resistivity_uohm_cm": {"along a": 26.8, "along c": 27.3, "mean": 27.0}, "mean_free_path_nm": 7.4, "Hall_mobility_cm2_V_s": 35.0, "cell_lengths_A": [3.21, 3.21, 11.551]}, "RPBE": {"Hall_coefficient_1e-10_m3_C": {"field along a": 16.6, "field along c": 3.11, "mean": 12.1}, "resistivity_uohm_cm": {"along a": 21.9, "along c": 25.6, "mean": 23.0}, "mean_free_path_nm": 9.93, "Hall_mobility_cm2_V_s": 53.0, "cell_lengths_A": [3.274, 3.274, 11.838]}}, "the_resistivity's_lab_check": "This method missed its lab check. At room temperature the main method differed from the measured phonon-limited resistivities of 10 compounds by a factor of 1.6 on average (7 too low). Studies of one compound can differ by 70%. It differed from 16 less certain values, most of which include defects' resistance, by a factor of 1.9 on average (15 too low)."}, "Hall_coefficient_at_295_K_for_assumed_scattering_1e-10_m3_C": {"r²SCAN": {"equal_mean_free_paths": {"field along a": 7.41, "field along c": 2.74, "mean": 5.86}, "equal_relaxation_times": {"field along a": 8.63, "field along c": 1.69, "mean": 6.32}}, "PBEsol": {"equal_mean_free_paths": {"field along a": 6.5, "field along c": 2.27, "mean": 5.09}, "equal_relaxation_times": {"field along a": 8.39, "field along c": 1.9, "mean": 6.23}}, "LAK": {"equal_mean_free_paths": {"field along a": 8.37, "field along c": 2.65, "mean": 6.46}, "equal_relaxation_times": {"field along a": 8.68, "field along c": 1.61, "mean": 6.33}}, "HSE06": {"equal_mean_free_paths": {"field along a": 8.23, "field along c": 2.46, "mean": 6.31}, "equal_relaxation_times": {"field along a": 8.83, "field along c": 1.4, "mean": 6.35}}, "r²SCAN with spin–orbit coupling": {"equal_mean_free_paths": {"field along a": 7.74, "field along c": 2.71, "mean": 6.06}, "equal_relaxation_times": {"field along a": 8.72, "field along c": 1.63, "mean": 6.36}}}, "its_mean_for_equal_paths": {"sign": "All 5 methods with a value have it positive, though they share that assumption.", "range_across_methods_1e-10_m3_C": 1.37, "as_percent_of_their_mean_size": 23.0}, "from_that_mean": {"r²SCAN": {"sign": "as of holes", "Hall_density_1e22_per_cm3": 1.07, "Hall_density_per_atom": 0.216, "Hall_mobility_for_each_nm_of_path_cm2_V_s": 2.65}, "PBEsol": {"sign": "as of holes", "Hall_density_1e22_per_cm3": 1.23, "Hall_density_per_atom": 0.249, "Hall_mobility_for_each_nm_of_path_cm2_V_s": 2.47}, "LAK": {"sign": "as of holes", "Hall_density_1e22_per_cm3": 0.966, "Hall_density_per_atom": 0.196, "Hall_mobility_for_each_nm_of_path_cm2_V_s": 2.86}, "HSE06": {"sign": "as of holes", "Hall_density_1e22_per_cm3": 0.989, "Hall_density_per_atom": 0.201, "Hall_mobility_for_each_nm_of_path_cm2_V_s": 2.81}, "r²SCAN with spin–orbit coupling": {"sign": "as of holes", "Hall_density_1e22_per_cm3": 1.03, "Hall_density_per_atom": 0.209, "Hall_mobility_for_each_nm_of_path_cm2_V_s": 2.72}}, "by_band_in_r²SCAN_for_equal_paths": {"about": "The bands near the Fermi level, upwards in energy, but for those with next to no part. Two that a screw axis sticks together on a face of the zone count as one.", "bands": [{"percent_of_the_conductivity": 0.0, "part_of_the_mean_Hall_coefficient_1e-10_m3_C": 0.006}, {"percent_of_the_conductivity": 100.0, "part_of_the_mean_Hall_coefficient_1e-10_m3_C": 5.86}, {"percent_of_the_conductivity": 0.0, "part_of_the_mean_Hall_coefficient_1e-10_m3_C": -0.006}]}, "magnetoresistance": {"about": "The rise of the resistivity in a field, in % and to no finer than 0.001, for equal paths. It depends only on the field times the path. A mean is over fields and currents along x, y and z. These values have no lab check.", "transverse_mean": {"r²SCAN": {"100 T nm": 0.64, "1000 T nm": 24.0}, "PBEsol": {"100 T nm": 0.69, "1000 T nm": 26.0}, "LAK": {"100 T nm": 0.76, "1000 T nm": 25.0}, "HSE06": {"100 T nm": 0.7, "1000 T nm": 26.0}, "r²SCAN with spin–orbit coupling": {"100 T nm": 0.68, "1000 T nm": 24.0}}, "longitudinal_mean": {"r²SCAN": {"100 T nm": 0.49, "1000 T nm": 14.0}, "PBEsol": {"100 T nm": 0.56, "1000 T nm": 16.0}, "LAK": {"100 T nm": 0.53, "1000 T nm": 14.0}, "HSE06": {"100 T nm": 0.5, "1000 T nm": 14.0}, "r²SCAN with spin–orbit coupling": {"100 T nm": 0.51, "1000 T nm": 14.0}}, "in_r²SCAN_at_100_T_nm": {"field along x": {"current along x": 0.49, "current along y": 0.32, "current along z": 1.4}, "field along y": {"current along x": 0.32, "current along y": 0.49, "current along z": 1.4}, "field along z": {"current along x": 0.22, "current along y": 0.22, "current along z": 0.48}}}, "Fermi_surface": {"r²SCAN": {"rho_lambda_1e-16_ohm_m2": {"along a": 19.3, "along c": 31.4, "mean": 22.1}, "mean_speed_1e5_m_s": 6.53, "ballistic_conductance_1e15_S_m2": {"(001)": 0.276, "(100)": 0.361, "(110)": 0.381, "(101)": 0.355, "(111)": 0.378}}, "PBEsol": {"rho_lambda_1e-16_ohm_m2": {"along a": 19.2, "along c": 24.0, "mean": 20.6}, "mean_speed_1e5_m_s": 5.69, "ballistic_conductance_1e15_S_m2": {"(001)": 0.325, "(100)": 0.381, "(110)": 0.384, "(101)": 0.374, "(111)": 0.382}}, "LAK": {"rho_lambda_1e-16_ohm_m2": {"along a": 19.1, "along c": 35.8, "mean": 22.6}, "mean_speed_1e5_m_s": 6.89, "ballistic_conductance_1e15_S_m2": {"(001)": 0.256, "(100)": 0.352, "(110)": 0.385, "(101)": 0.346, "(111)": 0.381}}, "HSE06": {"rho_lambda_1e-16_ohm_m2": {"along a": 19.0, "along c": 35.4, "mean": 22.5}, "mean_speed_1e5_m_s": 7.54, "ballistic_conductance_1e15_S_m2": {"(001)": 0.258, "(100)": 0.355, "(110)": 0.388, "(101)": 0.349, "(111)": 0.383}}, "r²SCAN with spin–orbit coupling": {"rho_lambda_1e-16_ohm_m2": {"along a": 19.3, "along c": 32.5, "mean": 22.3}, "mean_speed_1e5_m_s": 6.42, "ballistic_conductance_1e15_S_m2": {"(001)": 0.271, "(100)": 0.357, "(110)": 0.382, "(101)": 0.351, "(111)": 0.378}}}, "at_0_K": {"Hall_coefficient_1e-10_m3_C": {"r²SCAN": {"equal_mean_free_paths": {"field along a": 7.35, "field along c": 2.74, "mean": 5.81}, "equal_relaxation_times": {"field along a": 8.59, "field along c": 1.7, "mean": 6.29}}}, "largest_change_of_a_component_with_finer_meshes_and_sheets_in_r²SCAN": {"equal_mean_free_paths": {"1e-10_m3_C": 0.014, "percent_of_the_largest_component": 0.2}, "equal_relaxation_times": {"1e-10_m3_C": 0.018, "percent_of_the_largest_component": 0.2}}}, "copper_calculated_likewise": {"Hall_coefficient_at_295_K_1e-10_m3_C": {"with_the_phonons'_scattering": {"r²SCAN": -0.399, "PBEsol": -0.389, "RPBE": -0.477}, "equal_mean_free_paths": {"r²SCAN": -0.357, "PBEsol": -0.358, "LAK": -0.35, "HSE06": -0.375}, "equal_relaxation_times": {"r²SCAN": -0.452, "PBEsol": -0.453, "LAK": -0.444, "HSE06": -0.472}}, "transverse_magnetoresistance_at_100_T_nm_percent": {"r²SCAN": 0.027, "PBEsol": 0.027, "LAK": 0.027, "HSE06": 0.028}}, "structure_in_r²SCAN": {"conventional_cell": {"lengths_A": [3.2288, 3.2288, 11.6781], "angles_deg": [90.0, 90.0, 90.0]}, "primitive_vectors_A": [[-1.6144, 1.6144, 5.839], [1.6144, -1.6144, 5.839], [1.6144, 1.6144, -5.839]], "fractional_sites": [["Hf", 0.3381, 0.3381, 0.0], ["Hf", 0.6619, 0.6619, 0.0], ["Au", 0.0, 0.0, 0.0]]}, "run_times": ["r²SCAN relaxation of the crystal, with a search for lower electronic states, in our DFT code (3 atoms): 736 s on 32 vCPUs (Intel Xeon).", "r²SCAN Fermi sheets at 295 K, with their orbits in a magnetic field, in our DFT code (3 atoms): 46 s on 16 vCPUs (AMD EPYC).", "r²SCAN Fermi sheets at 0 K, with their orbits in a magnetic field, in our DFT code, 2 runs (3 atoms): 17 to 33 s each on 16 vCPUs (AMD EPYC, AMD EPYC 9R45).", "PBEsol Fermi sheets at 295 K, with their orbits in a magnetic field, in our DFT code (3 atoms): 28 s on 16 vCPUs (AMD EPYC 9R45).", "LAK Fermi sheets at 295 K, with their orbits in a magnetic field, in our DFT code (3 atoms): 78 s on 16 vCPUs (AMD EPYC).", "HSE06 Fermi sheets at 295 K, with their orbits in a magnetic field, in our DFT code (3 atoms): 85 s on 16 vCPUs (AMD EPYC).", "r²SCAN with spin–orbit coupling Fermi sheets at 295 K, with their orbits in a magnetic field, in our DFT code (3 atoms): 89 s on 16 vCPUs (AMD EPYC).", "r²SCAN phonons and their Hall coefficient, in our DFT code (3 atoms): 2,725 s on 32 vCPUs (AMD EPYC).", "PBEsol relaxation of the crystal, with a search for lower electronic states, in our DFT code (3 atoms): 301 s on 32 vCPUs (Intel Xeon).", "PBEsol phonons and their Hall coefficient, in our DFT code (3 atoms): 872 s on 32 vCPUs (Intel Xeon).", "RPBE relaxation of the crystal, with a search for lower electronic states, in our DFT code (3 atoms): 430 s on 32 vCPUs (Intel Xeon).", "RPBE phonons and their Hall coefficient, in our DFT code (3 atoms): 1,397 s on 32 vCPUs (Intel Xeon)."]}